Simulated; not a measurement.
{"formula": "Sc2Cu2Ge3", "space_group": "Cmcm", "property": "relaxed structure and formation energy", "method": {"name": "r²SCAN", "program": "dft", "known_error": "On alloys and other crystals with few anions or none in our tests, it missed measured formation enthalpies by 0.05 eV per atom and volumes by 1.5% on average. Its competing phases and elements may have used any of our builds. Put on one zero, their energies agreed within 0.13 meV per atom in nine of ten, but about one magnetic run in fifty ended in another state."}, "notes": ["A learned potential took the relaxation's first steps, and DFT finished it. No distortion of lower symmetry was looked for, except any that an order of spins or orbitals brings, so the crystal may be unstable against one.", "The hull is built from a list of measured and predicted phases of these elements, in the same method. Most of those were relaxed by a learned potential and then loosely by DFT, which in a few left the potential's cell as it was.", "In our tests the cohesive energies of 22 transition metals missed by 0.4 eV per atom on average, and a compound carries its elements' errors in proportion.", "The states at the Fermi level are averaged over about 0.1 eV.", "A label such as Sc1 counts that element's sites, in the structure's order.", "The formation energy is relative to hcp Sc (ferromagnetic in r²SCAN, unlike the real metal; the moments lower that metal by about 40 meV per Sc atom), fcc Cu and diamond Ge.", "Our list of phases has no other structure of this formula, so none was compared."], "structure": {"cell": {"a": 4.035, "b": 17.361, "c": 6.557}, "sites": [["Sc", "4c", 0, 0.0504, 0.25], ["Sc", "4c", 0, 0.8451, 0.25], ["Cu", "8f", 0, 0.304, 0.556], ["Ge", "4c", 0, 0.2216, 0.25], ["Ge", "8f", 0, 0.4337, 0.059]], "relaxed_in": "r²SCAN", "before_relaxation": {"source": "a calculated one from the Alexandria database", "space_group": "Cmcm", "cell": {"a": 4.067, "b": 17.519, "c": 6.615}, "sites": [["Sc", "4c", 0, 0.0502, 0.25], ["Sc", "4c", 0, 0.8452, 0.25], ["Cu", "8f", 0, 0.3037, 0.5555], ["Ge", "4c", 0, 0.221, 0.25], ["Ge", "8f", 0, 0.4334, 0.0584]]}}, "values": {"formation_energy_eV_per_atom": -0.566, "energy_above_hull_meV_per_atom": 44, "cohesive_energy_eV_per_atom": 4.49, "band_gap_eV": 0.0, "states_at_fermi_level_per_eV_per_atom": 0.26, "unenhanced_sommerfeld_coefficient_mJ_per_K2_per_mol_of_atoms": 0.61, "density_g_per_cm3": 6.29, "volume_Å3_per_atom": 16.41, "magnetic_order": "none", "dimensions_of_bonding": 3, "is_polar": false, "nearest_neighbours_Å": {"Cu–Ge": 2.38, "Sc–Ge": 2.83}, "neighbours": {"Sc1": "9 Ge (4 at 2.87, 1 at 2.97 and 4 at 3.12 Å), 4 Cu at 3.48 Å and 1 Sc at 3.56 Å", "Sc2": "6 Ge (4 at 2.83 and 2 at 2.94 Å), 6 Cu (2 at 2.88 and 4 at 2.93 Å) and 1 Sc at 3.56 Å [2 more Ge at 3.48 Å]", "Cu": "4 Ge (1 at 2.38, 2 at 2.43 and 1 at 2.46 Å), 3 Cu (1 at 2.54 and 2 at 2.85 Å) and 3 Sc (1 at 2.88 and 2 at 2.93 Å)", "Ge1": "6 Cu (4 at 2.43 and 2 at 2.46 Å) and 3 Sc (2 at 2.94 and 1 at 2.97 Å)", "Ge2": "1 Cu at 2.38 Å, 2 Ge at 2.43 and 2.50 Å and 6 Sc (2 at 2.83, 2 at 2.87 and 2 at 3.12 Å)"}, "lowest_mixture_of_other_formulas": [{"formula": "Sc3Cu4Ge4", "space_group": "Immm", "share_of_atoms": 0.786, "formation_energy_eV_per_atom": -0.614, "structure_is_from": "the Materials Project"}, {"formula": "ScGe", "space_group": "Cmcm", "share_of_atoms": 0.143, "formation_energy_eV_per_atom": -0.895, "structure_is_from": "the Materials Project"}, {"formula": "Ge", "share_of_atoms": 0.071}], "energy_above_that_mixture_meV_per_atom": 44}, "notes_on_the_results": {"notes": ["No lower state came from starting with parallel spins.", "It has no gap, as the valence and conduction bands overlap, by at least 0.66 eV."]}, "run_times": {"relaxation_and_ground_state": ["The learned potential PET-MAD, first guess at the structure, which DFT may not use (14 atoms): 10 s on 4 vCPUs (AMD EPYC).", "r²SCAN single point, 2 runs (14 atoms): 20 s (162 k-points, light settings) and 28 s (48 k-points, spin-polarised) on 4 vCPUs (Intel Xeon).", "r²SCAN single point, 3 runs (14 atoms): from 6 s (162 k-points, spin-polarised, light settings) to 19 s (384 k-points) on 16 vCPUs, summing to 39 s.", "r²SCAN relaxation (14 atoms, 162 k-points, 5 steps): 10 s on 16 vCPUs (Intel Xeon).", "r²SCAN single point with band energies, 3 runs (14 atoms, 200 k-points): from 11 s (bands at 49 k-points) to 35 s (bands at 576 k-points) on 16 vCPUs (Intel Xeon), summing to 65 s.", "Together these used 34 vCPU-minutes."]}}